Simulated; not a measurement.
{"formula": "CuGeSiP3", "space_group": "Cm", "property": "Seebeck coefficient against doping and temperature", "of": {"carriers": "electrons"}, "method": {"name": "Boltzmann equation at a constant relaxation time, on r²SCAN's bands with spin–orbit coupling", "program": "The DFT code and BoltzTraP2 26.3.1", "known_error": "In our tests on six undoped semimetals at 300 K, it had the wrong sign in four, and missed the measured coefficients by 9 to 177 μV/K. In later tests with the DFT code on ScAs and WSi₂, whose bands overlap by over 1 eV, it had the right signs, and missed their small coefficients by up to 7 μV/K. In our tests on 18 doped crystals with gaps under 1 eV in r²SCAN, it missed 76 measured coefficients by 24 μV/K in the median, and nine in ten by under 100."}, "notes": ["BoltzTraP2 interpolated the bands from 584 k-points that symmetry leaves distinct, and misses further points near the edges by about 1 meV.", "Each mass is that of one parabolic band with as many electrons and the same conductivity or Seebeck coefficient. Those are of the electrons alone, and count the undoped crystal's own among them.", "The values without an axis are for grains of all orientations side by side. In so low a symmetry the axes are the conductivity's principal ones, which are found anew at each doping and temperature.", "While one sign of carrier conducts, the coefficient depends on how the relaxation time changes with energy, and not on its length. The second set of values has scattering in proportion to the density of states, which in doped crystals missed measurements by more, nearly always falling short, and sometimes had the wrong sign. Among undoped semimetals it had the measured sign in CoSi, NbP, NbAs, TaAs and ScAs, but on r²SCAN's bands not in Fe₂VAl.", "Doping only moves the Fermi level in the static crystal's bands, which is crude at 10²¹ per cm³. Phonon drag and polarons are left out, and whether the crystal can be so doped or so heated isn't calculated."], "caution": "Some of these results are doubtful; see the notes after them.", "values": {"net_doping_per_cm3": [1e+18, 1e+19, 1e+20, 1e+21], "seebeck_coefficient_microvolt_per_K": {"300 K": [-15, -26, -87, -41], "600 K": [-28, -34, -88, -79], "900 K": [-40, -45, -82, -110]}, "seebeck_coefficient_with_scattering_by_density_of_states_microvolt_per_K": {"300 K": [-20, -27, -54, -8], "600 K": [0, -4, -37, -24], "900 K": [11, 9, -12, -38]}, "seebeck_coefficient_by_axis_microvolt_per_K": {"best conducting": {"300 K": [-6, -19, -88, -38], "600 K": [-18, -25, -81, -75], "900 K": [-27, -31, -69, -104]}, "second": {"300 K": [-85, -97, -90, -40], "600 K": [-53, -71, -131, -78], "900 K": [-37, -45, -113, -112]}, "third": {"300 K": [49, 53, -62, -56], "600 K": [-55, -45, -63, -101], "900 K": [-140, -136, -116, -135]}}, "conductivity_over_relaxation_time_1e18_per_ohm_m_s": {"300 K": [6.1, 6.2, 9.7, 68], "600 K": [12, 12, 14, 67], "900 K": [18, 19, 20, 65]}, "conductivity_over_relaxation_time_by_axis_1e18_per_ohm_m_s": {"best conducting": {"300 K": [13, 13, 21, 140], "600 K": [26, 26, 30, 130], "900 K": [40, 41, 43, 130]}, "second": {"300 K": [3.3, 3.5, 6.6, 40], "600 K": [5.7, 5.8, 7.7, 38], "900 K": [9.2, 9.2, 10, 37]}, "third": {"300 K": [1.8, 1.8, 1.8, 27], "600 K": [3.7, 3.8, 4.1, 27], "900 K": [5.8, 5.9, 6.9, 28]}}, "undoped_seebeck_coefficient_microvolt_per_K": {"300 K": -13, "600 K": -27, "900 K": -40}, "undoped_seebeck_coefficient_with_scattering_by_density_of_states_microvolt_per_K": {"300 K": -19, "600 K": 0, "900 K": 11}, "undoped_seebeck_coefficient_by_axis_microvolt_per_K": {"best conducting": {"300 K": -5, "600 K": -17, "900 K": -27}, "second": {"300 K": -83, "600 K": -51, "900 K": -36}, "third": {"300 K": 48, "600 K": -57, "900 K": -140}}, "undoped_conductivity_over_relaxation_time_1e18_per_ohm_m_s": {"300 K": 6.1, "600 K": 12, "900 K": 18}, "undoped_conductivity_over_relaxation_time_by_axis_1e18_per_ohm_m_s": {"best conducting": {"300 K": 13, "600 K": 26, "900 K": 40}, "second": {"300 K": 3.2, "600 K": 5.7, "900 K": 9.2}, "third": {"300 K": 1.8, "600 K": 3.7, "900 K": 5.8}}, "undoped_carriers_of_each_sign_per_cm3": {"300 K": 3.9e+19, "600 K": 8.1e+19, "900 K": 1.4e+20}, "fermi_level_above_the_conduction_band_bottom_eV": {"300 K": [0.06, 0.06, 0.11, 0.34], "600 K": [0.06, 0.06, 0.1, 0.33], "900 K": [0.05, 0.05, 0.09, 0.31]}, "conductivity_mass_in_electron_masses": {"300 K": [0.3, 0.31, 0.33, 0.41], "600 K": [0.35, 0.35, 0.36, 0.42], "900 K": [0.38, 0.38, 0.39, 0.44]}, "seebeck_mass_in_electron_masses": {"300 K": [0.81, 0.82, 0.91, 1.4], "600 K": [0.98, 0.99, 1.0, 1.4], "900 K": [1.1, 1.1, 1.2, 1.4]}, "highest_power_factor_over_relaxation_time_1e10_W_per_m_K2_s": {"300 K": 11, "600 K": 41, "900 K": 79}, "doping_at_that_power_factor_per_cm3": {"300 K": 1e+21, "600 K": 1e+21, "900 K": 1e+21}, "seebeck_coefficient_at_that_power_factor_microvolt_per_K": {"300 K": -41, "600 K": -79, "900 K": -110}, "with_a_coefficient_of_at_least_100_microvolt_per_K": {"highest_power_factor_over_relaxation_time_1e10_W_per_m_K2_s": {"600 K": 37}, "doping_at_that_power_factor_per_cm3": {"600 K": 5e+20}, "seebeck_coefficient_at_that_power_factor_microvolt_per_K": {"600 K": -101}}, "overlap_of_these_bands_eV": 0.07}, "structure": {"cell": {"a": 12.36, "b": 3.73, "c": 5.319, "beta": 115.37}, "sites": [["Cu", "2a", 0, 0, 0], ["Ge", "2a", 0.3354, 0, 0.3246], ["Si", "2a", 0.6616, 0, 0.6485], ["P", "2a", 0.1611, 0, 0.9029], ["P", "2a", 0.5031, 0, 0.2412], ["P", "2a", 0.8335, 0, 0.5943]], "relaxed_in": "r²SCAN", "starting_structure": "a calculated one from the Open Quantum Materials Database"}, "ground_state": {"method": "r²SCAN", "program": "dft", "energy_above_hull_meV_per_atom": 7, "magnetic_order": "none"}, "notes_on_the_results": {"notes": ["The undoped crystal's own electrons and holes change the coefficient by 10 μV/K or more up to 10²⁰ per cm³ at 300 K, up to 10²⁰ at 600 K and up to 10²⁰ at 900 K, and the second set's often at heavier doping and lower temperature too. Those values hang on the overlap, and on giving electrons and holes the same relaxation time. r²SCAN can close a real gap. HSE06 gives these bands a gap of 0.37 eV.", "The bands have an overlap of 0.07 eV, against an overlap of 0.07 eV without spin–orbit coupling. A narrow gap or an overlap can change much with the method, and these results with it.", "Within 0.3 eV of their bottom, the conduction bands have minima at a point near k = (1.3, 0, −0.32) (2 valleys) and at a point near k = (0.99, 0.34, 0) (2 valleys, 0.15 eV higher). Here k is in the reciprocal axes of the conventional cell. Valleys with a barrier of under 15 meV between them count as one.", "If the real crystal has a gap, even HSE06 may leave it too narrow or closed, since the structure was relaxed without one, which can move the bonds that set it.", "The undoped values hang on the overlap, and the coefficient above all on the assumption that electrons and holes have the same relaxation time. At 900 K the two sets disagree even in its sign, so the bands alone don't settle it.", "The highest power factor is sought among the dopings of 10¹⁷ to 10²¹ per cm³ that give the coefficient the carriers' own sign, and leave the Fermi level within 0.5 eV of the overlap. At 300, 600 and 900 K it is still rising at one of those limits. At 300 and 600 K its coefficient is under 100 μV/K in size, so the carriers' own conduction of heat would leave a poor thermoelectric.", "The remaining notes are on the crystal's structure and ground state.", "The ground state's bands, in r²SCAN, touch or overlap only slightly, and that functional can close a real gap."]}, "run_times": {"this_property": ["r²SCAN+SOC single point with band energies, 3 runs (6 atoms, 480 k-points): from 22 s (bands at 94 k-points) to 44 s (bands at 256 k-points) on 16 vCPUs (AMD EPYC), summing to 97 s.", "BoltzTraP2, band interpolation and Boltzmann transport (6 atoms, 12 bands, 584 irreducible k-points): 9 s on 4 vCPUs (Intel Xeon).", "BoltzTraP2, band interpolation and search for valleys (6 atoms, 12 bands, 584 irreducible k-points): 5 s on 4 vCPUs (Intel Xeon).", "Together these used 27 vCPU-minutes."]}}